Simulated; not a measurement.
{"formula": "MnAuTe4", "space_group": "P2/m", "property": "magnetocrystalline anisotropy and orbital moments", "method": {"name": "r²SCAN with spin–orbit coupling, in the projected form, by second variation, summed by tetrahedra", "program": "dft", "known_error": "On 20 ferromagnetic metals in our tests, given their measured structures and orders, it had the measured easy direction for 16 and the anisotropy constant within a factor of two for 10, but another order can reverse its sign. r²SCAN has no unique form for spins that can tilt. On 60 random magnets with small cells, in the DFT code but with smearing, older PAW data and coarser k-meshes, the spin–orbit part in its multicollinear form, which we trust less, differed from the projected form's by a median of 21%, and had the other sign for 6. In the projected form, second variation came within 10% of self-consistent runs for 56 of the 58 of those that had both."}, "notes": ["The anisotropy field is 2K/M, the magnetic hardness is √(K/μ₀M²), and the bound on the energy product is for a coercivity as large as that field.", "With so heavy an element, second variation can be a third off a self-consistent result.", "The anisotropy is for 0 K, and includes the dipolar energy. We haven't tested the orbital moments against measurements.", "An element's sites are numbered as they come in the structure.", "The remaining notes are on the crystal's structure and ground state.", "r²SCAN+rVV10 can give a metal moments that are too large, or that the real one lacks, and can choose the wrong order."], "structure": {"cell": {"a": 5.497, "b": 4.067, "c": 7.427, "beta": 90.36}, "sites": [["Mn", "1a", 0, 0, 0], ["Au", "1f", 0, 0.5, 0.5], ["Te", "2m", 0.2336, 0, 0.3365], ["Te", "2n", 0.3091, 0.5, 0.873]], "relaxed_in": "r²SCAN+rVV10", "starting_structure": "a calculated one, made by putting other elements into a structure from the Materials Project or the Crystallography Open Database and relaxing it with the learned potential PET-OMat"}, "values": {"anisotropy_constant_MJ_per_m3": 3.46, "anisotropy_energy_meV_per_magnetic_atom": 3.6, "easy_axis": "[1 0 0.81]", "hard_axis": "b", "direction_is_clear_of_the_k_point_error": true, "anisotropy_field_T": 31, "magnetic_hardness_parameter": 7.39, "bound_on_the_energy_product_kJ_per_m3": 16, "spin_magnetisation_T": 0.28, "orbital_moments_μB": {"spins along [1 0 0.81]": {"Mn": 0.056, "Au": 0.009, "Te1": 0.001, "Te2": 0.044}, "spins along [3 0 −2]": {"Mn": 0.03, "Au": 0.0, "Te1": 0.01, "Te2": 0.016}}}, "ground_state": {"method": "r²SCAN+rVV10", "program": "dft", "energy_above_hull_meV_per_atom": 13, "magnetic_order": "ferromagnetic"}, "notes_on_the_results": {"notes": ["Spin–orbit coupling is added to the collinear state by second variation. In r²SCAN the spin moments within atomic spheres are Mn 4.08, Te1 −0.03, Te2 −0.07 μB.", "The easiest direction is [1 0 0.81]. Spins along [3 0 −2] cost 3.59 meV per magnetic atom more, and along b, the hardest, 4.59. The barrier between the first two is K = 3.46 MJ/m³, to within about 0.10 from the k-points and how they are summed.", "In meV per magnetic atom, the energy along [3 0 −2] less that along [1 0 0.81] is made of +3.49 from spin–orbit coupling in second variation with smearing, +0.09 from removing the smearing and +0.00 from the dipolar fields between the atoms (without a sample's shape). Half the change in each element's spin–orbit energy is Mn +0.28, Au +0.14, Te +2.99. That splits what two elements cause together equally between them, and would add up to the first part if second order were exact.", "Orbital moments are means over a site's atoms, projected on orthogonalised (Löwdin) atomic orbitals, in second variation, and positive where parallel to the atom's spin.", "The dipolar part is summed over the spin density of the run without spin–orbit coupling. It leaves out each atom's field on itself, taking an atom to be all the points that lie nearest to it.", "In its projected form, r²SCAN sees the spin density only along the direction that is being tested, so a tilt of the spins away from that direction has no exchange field.", "The finest k-mesh has 2,016 points. The directions' energies are summed on it by tetrahedra, which have no smearing but converge more slowly with the k-mesh. The density, the spin and orbital moments and the elements' shares have a Gaussian smearing of 0.1 eV. The PAW data and the cutoff, of 528 eV, are the defaults of the DFT code."]}, "run_times": {"this_property": ["r²SCAN single point (6 atoms, 252 k-points, spin-polarised): 29 s on 4 vCPUs (Intel Xeon).", "NumPy and SciPy, dipolar sum over the spin density: 4 s on 4 vCPUs (Intel Xeon).", "r²SCAN single point with force-theorem magnetic anisotropy, continued from the converged state (6 atoms, 252 k-points, 2,016-point k-mesh for the non-self-consistent bands, spin-polarised): 3.1 min on 4 vCPUs (Intel Xeon).", "Together these used 15 vCPU-minutes."]}}